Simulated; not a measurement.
{"material": "amorphous Si₅₃La₃₁Al₁₆ oxide", "family": "silicate glasses and oxynitrides", "design": {"base": "Si", "second": "La", "second_percent": 31, "third": "Al", "third_percent": 16, "fourth": null, "fourth_percent": 0, "nitrogen": 0}, "nominal_atomic_percent": {"Al": 5.79, "La": 11.21, "O": 63.83, "Si": 19.17}, "method": "One cell of this glass, which learned potentials quenched from the melt and DFT then relaxed. One cell's values scatter about the glass's. Springs kept the hot anions from pairing. So fast a quench leaves more disorder than a real glass has, and the composition may really crystallise or unmix. VASP then calculated the cells in r²SCAN+rVV10 at one k-point, without spin. A cell counts as relaxed if no force is over 0.15 eV/Å. A learned potential proposes how the ions follow a strain or a field, and directions in which it slides are pinned. That can leave one cell's modulus a fifth too high. The moduli are Voigt's averages, an upper bound. Neighbours are counted within 1.32 times the cation's usual distance to its three nearest anions, and their means are over the cations. The mean bond length averages each kind of bond's median. The formation energy is from the elements' crystals and molecules, whose runs had their own cutoff and k-meshes, with no correction. The electrons' responses are plain r²SCAN's. The spectrum is of independent electrons on a finer mesh, with the empty bands raised by HSE06's shift. Tauc's line is fitted where α is 30,000 to 200,000 per cm, and no gap is given where it ends well below the cells' lowest transitions. The index is at 633 nm, from ε∞ in a finite field, with that spectrum's dispersion.", "check_against_measurements": {"summary": "Against measurements on dense films and bulk glasses of oxides and oxynitrides, this method's mean error, and its root-mean-square error in a change, were: density 1% low and 5% (45 cases); Young's modulus 18% low and 21% (29 cases); index 1% high and 3% (34 cases); dielectric constant κ 3% low and 37% (76 cases); Tauc gap 13% low and 23% (31 cases, and 1 with no value). Over amorphous materials of all sorts, they were 1% high and 2% for 50 bond lengths, and 1% high and 13% for 53 coordination numbers. No formation energy or thermal conductivity was compared.", "properties": {"density": {"bar": "met", "least_change_taken_as_resolved": "12%"}, "Young's modulus": {"bar": "missed, with an error in a change of 21% (23% among films), against a bar of 11% and 64% for predicting no change", "least_change_taken_as_resolved": "26%"}, "refractive index": {"bar": "missed, with an error in a change of 4.1% among films, against a bar of 3.5% and 19% for predicting no change", "least_change_taken_as_resolved": "7%"}, "dielectric constant κ": {"bar": "missed, with an error in a change of 37% (45% among films), against a bar of 15% and 90% for predicting no change", "least_change_taken_as_resolved": "57%"}, "Tauc gap": {"bar": "missed, with an error in a change of 23%, against a bar of 9% and 39% for predicting no change", "least_change_taken_as_resolved": "26%"}, "mean bond length": {"bar": "missed, with an error in a change of 2.7% among films, against a bar of 2% and 22% for predicting no change", "least_change_taken_as_resolved": "4%"}, "mean coordination number": {"bar": "missed, with an error in a change of 13% (15% among films), against a bar of 10% and 69% for predicting no change", "least_change_taken_as_resolved": "17%"}}}, "known_limit": "In the comparison with measurements, five of nine films with much La or Zr had a calculated κ of 1.6 to 1.8 times the measured one, though two of LaLuO₃ had a third too little. So a rise in κ that comes from adding either may not be real.", "atoms_in_the_cell": {"Al": 6, "La": 12, "O": 65, "Si": 19}, "density_g_per_cm3": 3.95, "youngs_modulus_gpa": 87.41, "mean_coordination": 5.081, "mean_bond_length_angstrom": 2.052, "formation_energy_ev_per_atom": -3.306, "bulk_modulus_gpa": 67.544, "shear_modulus_gpa": 34.03, "failures": [], "structure_from_the_learned_potential": {"cubic_cell_side_angstrom": 11.267, "positions_angstrom": {"Al": [[3.053, 4.694, 6.919], [2.143, 4.54, 9.922], [5.085, 5.844, 8.93], [2.462, 6.989, 0.79], [10.824, 4.924, 8.33], [1.293, 9.198, 5.322]], "La": [[3.259, 5.638, 3.807], [4.033, 11.061, 11.053], [4.873, 4.28, 0.581], [10.583, 4.238, 4.384], [0.487, 0.471, 3.133], [6.2, 10.465, 6.732], [6.982, 5.093, 3.365], [7.943, 10.81, 3.345], [0.52, 1.376, 9.904], [4.188, 2.094, 4.062], [9.48, 9.016, 8.501], [9.426, 3.966, 0.36]], "O": [[9.141, 4.42, 9.224], [4.74, 2.063, 7.401], [10.69, 6.613, 8.943], [6.716, 9.188, 4.793], [1.299, 7.268, 2.123], [0.873, 5.924, 4.841], [4.438, 11.026, 5.241], [9.688, 0.105, 1.813], [0.899, 8.032, 6.55], [8.855, 2.184, 6.378], [0.425, 3.949, 9.566], [2.715, 8.626, 0.173], [7.269, 3.163, 1.073], [10.469, 6.306, 0.263], [5.046, 7.539, 8.719], [3.03, 6.354, 6.206], [3.564, 5.963, 1.534], [0.603, 2.139, 5.116], [9.811, 10.7, 10.373], [4.758, 9.44, 3.066], [1.213, 10.91, 5.588], [5.015, 10.162, 9.171], [1.687, 10.707, 10.379], [3.323, 3.755, 5.474], [2.138, 1.34, 7.292], [8.289, 7.615, 0.328], [9.18, 7.648, 6.758], [5.887, 8.545, 11.077], [6.345, 1.103, 2.629], [1.24, 5.364, 7.464], [3.808, 5.258, 9.933], [5.19, 1.737, 0.381], [8.582, 10.831, 7.144], [5.414, 6.907, 3.979], [1.154, 1.492, 0.99], [9.809, 1.837, 11.053], [0.692, 9.724, 1.429], [1.582, 6.231, 10.631], [2.869, 8.918, 4.671], [6.377, 3.312, 5.677], [7.238, 8.974, 8.713], [3.237, 1.388, 9.612], [8.972, 5.628, 2.115], [8.364, 3.051, 3.969], [7.578, 0.513, 0.401], [2.876, 0.015, 3.176], [10.877, 0.839, 7.259], [6.288, 6.154, 1.182], [0.229, 8.486, 10.424], [4.983, 4.026, 3.016], [2.769, 3.584, 8.351], [6.928, 3.236, 8.233], [8.665, 5.803, 4.845], [0.042, 3.706, 1.905], [9.745, 0.22, 4.811], [2.397, 3.036, 2.799], [10.072, 5.015, 6.73], [7.02, 0.873, 5.174], [0.29, 9.217, 3.879], [2.308, 3.663, 0.2], [6.58, 5.28, 9.72], [7.626, 5.611, 7.352], [10.028, 8.099, 2.217], [6.917, 8.432, 2.321], [4.895, 4.77, 7.455]], "Si": [[5.879, 8.393, 3.646], [9.228, 0.382, 0.263], [6.623, 1.666, 1.141], [1.487, 3.03, 1.471], [1.392, 6.517, 6.277], [0.925, 1.063, 6.263], [1.314, 9.421, 11.211], [0.316, 8.482, 2.469], [0.129, 6.871, 10.329], [3.683, 10.181, 4.074], [5.81, 8.759, 9.423], [7.654, 4.657, 8.668], [5.719, 3.375, 7.177], [9.393, 6.943, 1.314], [7.687, 2.347, 5.239], [3.285, 2.054, 8.183], [6.739, 7.64, 0.869], [8.879, 6.131, 6.403], [9.467, 0.649, 6.354]]}}, "structure_relaxed_by_dft": {"cubic_cell_side_angstrom": 11.267, "positions_angstrom": {"Al": [[3.057, 4.698, 6.917], [2.144, 4.539, 9.917], [5.08, 5.853, 8.933], [2.465, 6.986, 0.787], [10.822, 4.922, 8.324], [1.282, 9.204, 5.32]], "La": [[3.278, 5.615, 3.807], [4.024, 11.067, 11.055], [4.867, 4.277, 0.58], [10.588, 4.255, 4.356], [0.488, 0.47, 3.121], [6.186, 10.471, 6.751], [6.993, 5.092, 3.371], [7.94, 10.811, 3.367], [0.53, 1.389, 9.895], [4.206, 2.078, 4.058], [9.473, 9.01, 8.521], [9.42, 3.957, 0.345]], "O": [[9.144, 4.429, 9.217], [4.743, 2.062, 7.403], [10.687, 6.607, 8.939], [6.71, 9.189, 4.809], [1.288, 7.273, 2.104], [0.893, 5.924, 4.838], [4.436, 11.017, 5.236], [9.679, 0.091, 1.823], [0.906, 8.038, 6.552], [8.843, 2.194, 6.408], [0.426, 3.942, 9.555], [2.713, 8.63, 0.177], [7.271, 3.162, 1.064], [10.479, 6.3, 0.258], [5.014, 7.547, 8.738], [3.045, 6.356, 6.203], [3.559, 5.957, 1.538], [0.591, 2.151, 5.105], [9.814, 10.679, 10.377], [4.763, 9.423, 3.064], [1.215, 10.918, 5.577], [5.014, 10.172, 9.177], [1.675, 10.712, 10.371], [3.35, 3.743, 5.483], [2.135, 1.349, 7.28], [8.285, 7.602, 0.315], [9.191, 7.655, 6.757], [5.88, 8.553, 11.092], [6.356, 1.099, 2.635], [1.252, 5.371, 7.467], [3.809, 5.246, 9.929], [5.172, 1.736, 0.407], [8.569, 10.843, 7.182], [5.429, 6.893, 3.992], [1.171, 1.48, 0.997], [9.826, 1.825, 11.069], [0.688, 9.733, 1.427], [1.591, 6.229, 10.62], [2.849, 8.915, 4.651], [6.382, 3.331, 5.684], [7.227, 8.96, 8.722], [3.225, 1.397, 9.61], [8.977, 5.615, 2.106], [8.368, 3.056, 3.983], [7.577, 0.514, 0.388], [2.884, 0.013, 3.16], [10.882, 0.845, 7.262], [6.279, 6.149, 1.188], [0.229, 8.48, 10.427], [4.998, 4.015, 3.011], [2.768, 3.589, 8.346], [6.921, 3.243, 8.244], [8.687, 5.814, 4.826], [0.029, 3.68, 1.906], [9.732, 0.223, 4.836], [2.407, 3.057, 2.799], [10.089, 5.018, 6.717], [7.006, 0.887, 5.192], [0.278, 9.223, 3.878], [2.293, 3.666, 0.194], [6.587, 5.307, 9.707], [7.638, 5.604, 7.326], [10.018, 8.101, 2.206], [6.928, 8.421, 2.33], [4.895, 4.778, 7.462]], "Si": [[5.891, 8.385, 3.654], [9.229, 0.366, 0.265], [6.625, 1.661, 1.141], [1.491, 3.026, 1.473], [1.405, 6.526, 6.278], [0.922, 1.071, 6.251], [1.309, 9.425, 11.209], [0.307, 8.489, 2.466], [0.135, 6.866, 10.32], [3.68, 10.172, 4.064], [5.797, 8.76, 9.435], [7.656, 4.668, 8.658], [5.713, 3.383, 7.181], [9.396, 6.936, 1.305], [7.685, 2.356, 5.256], [3.281, 2.058, 8.176], [6.738, 7.637, 0.873], [8.896, 6.138, 6.39], [9.454, 0.657, 6.382]]}}, "run_times": ["melt and quench on the learned potential PET-MAD-S 1.6 (with VASP's single points, to correct its pressure), 6 runs (97 to 102 atoms): 3,463 to 6,488 s each on 4 vCPUs (AMD EPYC, Intel Xeon).", "r²SCAN+rVV10 relaxation in VASP, 6 runs (97 to 102 atoms): 310 to 800 s each on 16 vCPUs (AMD EPYC, Intel Xeon).", "r²SCAN response to a field in VASP, 4 runs (97 to 102 atoms): 1,898 to 2,755 s each on 16 vCPUs (AMD EPYC).", "r²SCAN+rVV10 force constants in VASP, 4 runs (97 to 102 atoms): 748 to 3,072 s each on 16 vCPUs (AMD EPYC).", "r²SCAN+rVV10 elastic constants in VASP, 6 runs (97 to 102 atoms): 882 to 1,402 s each on 16 vCPUs (AMD EPYC, Intel Xeon).", "HSE06 levels in VASP, 4 runs (97 to 102 atoms): 258 to 452 s each on 16 vCPUs (AMD EPYC).", "r²SCAN optical spectrum in VASP, 4 runs (97 to 102 atoms): 497 to 1,113 s each on 16 vCPUs (AMD EPYC, Intel Xeon).", "a step, with no result: 6,553 s on 16 vCPUs (AMD EPYC)."]}